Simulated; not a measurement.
{"formula": "TlSrMnCl5", "space_group": "C2/c", "property": "orbital make-up of the electronic states", "method": {"name": "r²SCAN+U+rVV10 (U = 1.7 eV on Mn), with Löwdin's projections of the states", "program": "our DFT code", "known_error": "In our tests on eleven compounds of Cr to Ni, VASP's U, which acts on other orbitals than our DFT code's, gave the d states 1 to 9 points more of the valence edge, in one made the lowest empty state another band's, and moved the d states' centre up by up to 0.4 eV and the anion's p down by up to 0.6 in the five where those were compared, while another choice of orbitals often changes a share by 10 to 60% of itself."}, "notes": ["Our DFT code projects the states on free atoms' orbitals, made orthogonal by Löwdin's method, and our own script averages over energy, so counts and shares are approximate.", "A shell's centre is the mean energy of the middle 80% of its filled states, over all its element's atoms, and its marks are the means around their 10% and 90% points. Its count includes its share of the bonds, so a formally empty shell has one too.", "Energies are from the valence-band top, and states are counted down to −12 eV, or −17 for Tl 6s, Tl 6p and Cl 3p. A shell may have gaps between its marks, so its centre is a mean and needn't be a level. Weight in a distant band can pull a mark far out, and the centre too.", "The U lowers the filled states of the shell that it acts on and raises the empty ones, so these figures depend on its size.", "The shares of the highest filled and the lowest empty state are means over any states that are degenerate with them. Those within 0.3 eV can differ, since a flatter band nearby can outweigh that state.", "The rest of the states lies in shells that aren't named, such as most elements' outer s, or in no orbital, as between the atoms. Most metals' empty p shells aren't projected on, so their neighbours' counts and shares take in part of that weight.", "The empty d shell of Sr is projected on for the shares, and not for the counts.", "The d shell of Sr is wide enough to take in part of the neighbours' states, so its weight in the filled states can be too high.", "These states are calculated without spin–orbit coupling, which would split Tl 6p.", "The remaining notes are on the crystal's structure and ground state.", "In our tests on five chlorides and bromides, the gap in r²SCAN with a U was up to 1.5 eV too narrow.", "With spin–orbit coupling a gap in r²SCAN+U+rVV10 is usually too narrow, so it needn't be nearer the real one than the gap without.", "r²SCAN+U+rVV10 can choose the wrong magnetic order, or give one to a crystal that really has none."], "caution": "The crystal's structure or ground state is in some doubt; see the notes after the results.", "values": {"filled_shells": {"Tl 6s": {"electrons_per_atom": 2.0, "centre_eV": -2.81, "lower_mark_eV": -4.1, "upper_mark_eV": -0.3}, "Tl 6p": {"electrons_per_atom": 0.7, "centre_eV": null, "lower_mark_eV": null, "upper_mark_eV": -1.2}, "Mn 3d": {"electrons_per_atom": 5.2, "centre_eV": -2.4, "lower_mark_eV": -3.5, "upper_mark_eV": -0.4}, "Cl 3p": {"electrons_per_atom": 5.7, "centre_eV": -1.72, "lower_mark_eV": -3.2, "upper_mark_eV": -0.6}}, "shares_within_0.3_eV_of_the_valence_band_top_percent": {"Cl 3p": 61, "Mn 3d": 19, "Tl 6s": 16, "Sr 4d": 1, "the rest": 1}, "shares_within_0.3_eV_of_the_conduction_band_bottom_percent": {"Tl 6p": 56, "Mn 3d": 27, "Cl 3p": 4, "Sr 4d": 3, "the rest": 10}, "shares_of_the_highest_filled_state_percent": {"Cl 3p": 60, "Mn 3d": 21, "Tl 6s": 16, "Sr 4d": 2, "the rest": 1}, "shares_of_the_lowest_empty_state_percent": {"Tl 6p": 76, "Cl 3p": 3, "Sr 4d": 3, "Mn 3d": 2, "Tl 6s": 1, "the rest": 15}}, "structure": {"cell": {"a": 8.912, "b": 12.336, "c": 9.767, "beta": 111.52}, "sites": [["Tl", "4e", 0, 0.3513, 0.25], ["Sr", "4a", 0, 0, 0], ["Mn", "4e", 0, 0.6799, 0.25], ["Cl", "4e", 0, 0.1075, 0.25], ["Cl", "8f", 0.1306, 0.2076, 0.631], ["Cl", "8f", 0.1705, 0.4289, 0.9474]], "relaxed_in": "r²SCAN+U+rVV10 (U = 1.7 eV on Mn)", "starting_structure": "a calculated one from the Alexandria database"}, "ground_state": {"method": "r²SCAN+U+rVV10", "program": "our DFT code", "energy_above_hull_meV_per_atom": 99, "magnetic_order": "antiferromagnetic", "kind_of_order_is_decided_in_this_method": false}, "notes_on_the_results": {"notes": ["Part of Tl 6p lies far down, among the s bands, which pull its lower mark down to −14.1 eV, and can pull its centre too, which comes out at −4.50 eV, so neither is given as a value.", "The remaining notes are on the crystal's structure and ground state.", "The magnetic order is undecided, since the lowest states are too close to rank with confidence.", "The gap depends on the order: in r²SCAN+U+rVV10 and on the same k-points, another state, with a net moment of 5.0 μB per formula unit, has a gap that is 0.05 eV narrower."]}, "run_times": {"this_property": ["Our DFT code, r²SCAN+U+rVV10 single point with density of states, 2 runs (16 atoms, 48 k-points, 384-point k-mesh for the density of states, spin-polarised): 3.9 to 4.7 min each on 16 vCPUs (Intel Xeon).", "Of these, the runs added for the analysis of the shells (methods run: r²SCAN+U+rVV10) used 62 vCPU-minutes.", "Of these, the runs added for the analysis of the band edges (methods run: r²SCAN+U+rVV10) used 75 vCPU-minutes.", "A calculation may also rest on runs that weren't added for it."]}}